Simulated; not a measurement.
{"series": "recombinative desorption, as the site changes (reaction: Cl* + H* → HCl(g); crystal: Si; face: (001)-2×1; cover of the other sites: H; a guest atom: with one Ge atom just under the site)", "what_changes": "the site", "about": "These values are gathered from the members' own records, and the series may have further members that aren't given here. A pair of members is compared in the methods that have both. The methods disagree on it if two put it in opposite orders, each by more than any stated margin, and it's otherwise too close to tell if one is within that margin. Signs are counted likewise. A percentage is null where the mean size is within the margin. Agreement between methods doesn't show that they're right.", "quantities": [{"quantity": "the largest rise on the whole way from the reactants to the products, any desorption included, in eV", "methods_and_checks": ["Plane-wave PAW DFT on slabs in the DFT code, with no zero-point terms. A learned potential proposed the structures, r²SCAN+rVV10 converged them, and any other method is a single point on those. This sort of step missed our check against measurements. Against 6 measured barriers to the desorption of H₂ from Si, Ge and diamond, and of HCl and HBr from Ge, with zero-point terms added and the lowest of our mechanisms for each, r²SCAN+rVV10 was off by 0.33 eV on average (15% of their mean size), and too high in 4. On the same structures the error was 0.34 eV (15%) in HSE06-D3(BJ), 0.43 eV (19%) in rev-vdW-DF2, 0.49 eV (21%) in RPBE. Of 8 differences over 0.3 eV between those cases, r²SCAN+rVV10 had the right sign in 8, and was off by 0.63 eV (39%) on average. Most of the references rest on desorption peaks with an assumed prefactor, and are uncertain by about 15%. The largest misses, on diamond, are each for one mechanism. RPBE has no dispersion term, so can put a state that dispersion binds, as it does a large adsorbed molecule, far too high. The methods' agreement is therefore also counted without it. A value “on a cluster” is a hybrid's on the slab, corrected to the named method on a cluster that is cut from it, and so isn't independent of that hybrid's."], "members": [{"member": "at neighbouring atoms of two dimers in one row (Si–Cl and Si–H)", "r²SCAN+rVV10": 3.18, "HSE06-D3(BJ)": 3.17, "rev-vdW-DF2": 3.11, "RPBE": 2.85}, {"member": "at the two atoms of one dimer (Si–Cl and Si–H)", "note": "No saddle was found.", "r²SCAN+rVV10": 3.07, "CCSD(T) on a cluster": 3.04, "HSE06-D3(BJ)": 3.01, "rev-vdW-DF2": 2.8, "RPBE": 2.49, "ωB97M-V": 3.17}], "agreement": {"margin": 0.03, "all methods but RPBE and CCSD(T) on a cluster": {"on_each_member's_sign": {"agree": 2, "disagree": 0}, "on_each_pair's_order": {"agree": 1, "disagree": 0}}, "all methods": {"on_each_member's_sign": {"agree": 2, "disagree": 0}, "on_each_pair's_order": {"agree": 1, "disagree": 0}}, "HSE06-D3(BJ) against r²SCAN+rVV10": {"on_each_member's_sign": {"agree": 2, "disagree": 0}, "on_each_pair's_order": {"agree": 1, "disagree": 0}, "mean_difference": -0.035, "mean_absolute_difference_as_percent_of_the_mean_size": 1.1, "mean_absolute_difference_in_changes_between_members_as_percent_of_their_mean_size": 45.5}, "rev-vdW-DF2 against r²SCAN+rVV10": {"on_each_member's_sign": {"agree": 2, "disagree": 0}, "on_each_pair's_order": {"agree": 1, "disagree": 0}, "mean_difference": -0.17, "mean_absolute_difference_as_percent_of_the_mean_size": 5.4, "mean_absolute_difference_in_changes_between_members_as_percent_of_their_mean_size": 181.8}, "RPBE against r²SCAN+rVV10": {"on_each_member's_sign": {"agree": 2, "disagree": 0}, "on_each_pair's_order": {"agree": 1, "disagree": 0}, "mean_difference": -0.455, "mean_absolute_difference_as_percent_of_the_mean_size": 14.6, "mean_absolute_difference_in_changes_between_members_as_percent_of_their_mean_size": 227.3}}}, {"quantity": "the reaction energy, in eV", "methods_and_checks": ["Plane-wave PAW DFT on slabs in the DFT code, with no zero-point terms. A learned potential proposed the structures, r²SCAN+rVV10 converged them, and any other method is a single point on those. This sort of step missed our check against measurements. Against 6 measured barriers to the desorption of H₂ from Si, Ge and diamond, and of HCl and HBr from Ge, with zero-point terms added and the lowest of our mechanisms for each, r²SCAN+rVV10 was off by 0.33 eV on average (15% of their mean size), and too high in 4. On the same structures the error was 0.34 eV (15%) in HSE06-D3(BJ), 0.43 eV (19%) in rev-vdW-DF2, 0.49 eV (21%) in RPBE. Of 8 differences over 0.3 eV between those cases, r²SCAN+rVV10 had the right sign in 8, and was off by 0.63 eV (39%) on average. Most of the references rest on desorption peaks with an assumed prefactor, and are uncertain by about 15%. The largest misses, on diamond, are each for one mechanism. RPBE has no dispersion term, so can put a state that dispersion binds, as it does a large adsorbed molecule, far too high. The methods' agreement is therefore also counted without it. A value “on a cluster” is a hybrid's on the slab, corrected to the named method on a cluster that is cut from it, and so isn't independent of that hybrid's."], "members": [{"member": "at neighbouring atoms of two dimers in one row (Si–Cl and Si–H)", "r²SCAN+rVV10": 3.18, "HSE06-D3(BJ)": 3.17, "rev-vdW-DF2": 3.11, "RPBE": 2.76}, {"member": "at the two atoms of one dimer (Si–Cl and Si–H)", "r²SCAN+rVV10": 3.07, "CCSD(T) on a cluster": 3.04, "HSE06-D3(BJ)": 3.01, "rev-vdW-DF2": 2.8, "RPBE": 2.49, "ωB97M-V": 3.17}], "agreement": {"margin": 0.03, "all methods but RPBE and CCSD(T) on a cluster": {"on_each_member's_sign": {"agree": 2, "disagree": 0}, "on_each_pair's_order": {"agree": 1, "disagree": 0}}, "all methods": {"on_each_member's_sign": {"agree": 2, "disagree": 0}, "on_each_pair's_order": {"agree": 1, "disagree": 0}}, "HSE06-D3(BJ) against r²SCAN+rVV10": {"on_each_member's_sign": {"agree": 2, "disagree": 0}, "on_each_pair's_order": {"agree": 1, "disagree": 0}, "mean_difference": -0.035, "mean_absolute_difference_as_percent_of_the_mean_size": 1.1, "mean_absolute_difference_in_changes_between_members_as_percent_of_their_mean_size": 45.5}, "rev-vdW-DF2 against r²SCAN+rVV10": {"on_each_member's_sign": {"agree": 2, "disagree": 0}, "on_each_pair's_order": {"agree": 1, "disagree": 0}, "mean_difference": -0.17, "mean_absolute_difference_as_percent_of_the_mean_size": 5.4, "mean_absolute_difference_in_changes_between_members_as_percent_of_their_mean_size": 181.8}, "RPBE against r²SCAN+rVV10": {"on_each_member's_sign": {"agree": 2, "disagree": 0}, "on_each_pair's_order": {"agree": 1, "disagree": 0}, "mean_difference": -0.5, "mean_absolute_difference_as_percent_of_the_mean_size": 16.0, "mean_absolute_difference_in_changes_between_members_as_percent_of_their_mean_size": 145.5}}}]}